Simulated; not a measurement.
{"formula": "Ba2Pt5Ga4", "space_group": "Fmmm", "property": "electric field gradients and quadrupole couplings", "method": {"name": "r²SCAN", "program": "dft", "known_error": "These runs use's own PAW data, which differ from the ground state's."}, "notes": ["The gradients are for atoms at rest. Vzz is the tensor's principal value of largest size. A coupling is the size of eQVzz/h, for the isotope's tabulated quadrupole moment Q (Stone, IAEA, INDC(NDS)-0833, 2021). A site's number counts its element's sites in the structure's order.", "Spin–orbit coupling is left out, which can move the gradients at and beside Pt. In our tests it moved some heavy elements' by next to nothing, and Bi's in Bi₂Se₃ by over half."], "caution": "Some of these results are doubtful; see the notes after them.", "values": {"sites": {"Ba": {"Vzz_1e21_V_per_m2": -8.16, "asymmetry": 0.57, "isotope": "137Ba", "quadrupole_coupling_size_MHz": 46.5, "highest_NQR_line_MHz": 24.5}, "Pt1": {"Vzz_1e21_V_per_m2": 10.2, "asymmetry": 0.68, "Vzz_axis": "along a"}, "Pt2": {"Vzz_1e21_V_per_m2": -11.2, "asymmetry": 0.04, "Vzz_axis": "at 52° to its shortest bond (to Ga)"}, "Pt3": {"Vzz_1e21_V_per_m2": 22.8, "asymmetry": 0.38, "Vzz_axis": "along b"}, "Ga": {"Vzz_1e21_V_per_m2": -8.43, "asymmetry": 0.43, "isotope": "69Ga", "quadrupole_coupling_size_MHz": 34.9, "highest_NQR_line_MHz": 18.0}}}, "structure": {"cell": {"a": 5.769, "b": 10.268, "c": 15.328}, "sites": [["Ba", "8i", 0, 0, 0.368], ["Pt", "4a", 0, 0, 0], ["Pt", "8e", 0.25, 0.25, 0], ["Pt", "8f", 0.25, 0.25, 0.25], ["Ga", "16m", 0, 0.1655, 0.1266]], "relaxed_in": "r²SCAN", "starting_structure": "a calculated one from the Alexandria database"}, "ground_state": {"method": "r²SCAN", "program": "dft", "energy_above_hull_meV_per_atom": 25, "magnetic_order": "none"}, "notes_on_the_results": {"notes": ["By Löwdin's projections in the DFT code, Pt1's d orbitals hold 8.99 electrons, and dxy + dx²−y² − (dxz + dyz)/2 − dz² is −0.19, with z along the axis of Vzz; Pt2's d orbitals hold 9.03 electrons, and dxy + dx²−y² − (dxz + dyz)/2 − dz² is +0.12, with z along the axis of Vzz; Pt3's d orbitals hold 9.04 electrons, and dxy + dx²−y² − (dxz + dyz)/2 − dz² is −0.17, with z along the axis of Vzz. These counts move charge from anions to cations, so they compare only between sites with like neighbours, and to about 0.03 electron. A positive imbalance makes Vzz more positive, but uneven p orbitals, which aren't counted, often outweigh it.", "The gradient at Pt1, Pt2 and Pt3 is what is left of large parts that cancel.", "At Ba and Ga, a coarser mesh of k-points may change the gradient by up to a quarter, or by 0.04 × 10²¹ V/m² where it is small.", "We haven't compared a gradient at Pt1, Pt2 and Pt3 with measurement, so the known error doesn't cover it."]}, "run_times": {"this_property": ["r²SCAN single point with electric field gradients (11 atoms, 1,152 k-points): 79 s on 4 vCPUs (Intel Xeon).", "r²SCAN single point with electric field gradients on a coarser k-mesh as a check (11 atoms, 480 k-points): 94 s on 4 vCPUs (Intel Xeon).", "r²SCAN single point (11 atoms, 480 k-points): 17 s on 16 vCPUs (AMD EPYC).", "Together these used 16 vCPU-minutes."]}}